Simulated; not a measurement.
{"formula": "PdPtTe3", "space_group": "R-3", "property": "Bader charges", "method": {"name": "r²SCAN+rVV10, with Bader's analysis of the density", "program": "our DFT code", "known_error": "In our tests on over 100 crystals, our DFT code's and VASP's mean charges of an element differed by 0.01 e in the median, and by about 0.3 e at most, in perchlorates, where our DFT code's match a calculation with all the electrons."}, "notes": ["A Bader charge is not an oxidation state: in a salt it's usually smaller, and in an alloy it also counts how the atoms share the space.", "Our own script averages the atoms' charges, and gives any maximum of the density on a bond between two like atoms of a non-metal or metalloid to those atoms.", "Electrons between the atoms, as in an electride, count as an atom's unless the density has a maximum there.", "The values leave out spin–orbit coupling."], "structure": {"cell": {"a": 6.915, "c": 17.88}, "sites": [["Pd", "6c", 0, 0, 0.1481], ["Pt", "6c", 0, 0, 0.3471], ["Te", "18f", 0.0056, 0.3056, 0.2499]], "relaxed_in": "r²SCAN+rVV10", "starting_structure": "a calculated one from the Alexandria database"}, "values": {"mean_charges_e": {"Pd": -0.14, "Pt": -0.43, "Te": 0.19}, "mean_basin_volumes_Å3": {"Pd": 18.8, "Pt": 21.2, "Te": 27.8}}, "ground_state": {"method": "r²SCAN+rVV10", "program": "our DFT code", "energy_above_hull_meV_per_atom": 98, "magnetic_order": "none"}, "run_times": {"this_property": ["Our DFT code, r²SCAN+rVV10 single point with Bader charges (10 atoms, 7×7×7 k-mesh): 13 s on 16 vCPUs (Intel Xeon)."]}}